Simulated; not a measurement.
{"formula": "NbW2Si6", "space_group": "C222", "property": "orbital make-up of the electronic states", "method": {"name": "r²SCAN, with Löwdin's projections of the states", "program": "our DFT code", "known_error": "In our tests on 61 crystals, our DFT code and VASP agreed within 0.05 eV on a centre and 1 point on a share nine times in ten, but another choice of orbitals often changes a share by 10 to 60% of itself, and typically moves a centre by 0.1 eV, or by 0.3 for an early metal's d and 0.7 for a metal's p."}, "notes": ["Our DFT code projects the states on free atoms' orbitals, made orthogonal by Löwdin's method, and our own script averages over energy, so counts and shares are approximate.", "A shell's centre is the mean energy of the middle 80% of its filled states, over all its element's atoms, and its marks are the means around their 10% and 90% points. Its count includes its share of the bonds, so a formally empty shell has one too.", "Energies are from the Fermi level, and states are counted down to −17 eV. A shell may have gaps between its marks, so its centre is a mean and needn't be a level. Weight in a distant band can pull a mark far out, and the centre too.", "Densities of states are of both spins, and are converged to about 5%, except beside narrow peaks and in dips. Those at the Fermi level are averaged over about 0.1 eV, so beside a steep edge they take in its tail.", "The rest of the states lies in shells that aren't named, such as most elements' outer s, or in no orbital, as between the atoms. Most metals' empty p shells aren't projected on, so their neighbours' counts and shares take in part of that weight.", "These states are calculated without spin–orbit coupling, which would split W 5d."], "structure": {"cell": {"a": 4.682, "b": 8.051, "c": 6.541}, "sites": [["Nb", "2a", 0, 0, 0], ["W", "4k", 0.25, 0.25, 0.6647], ["Si", "4g", 0, 0.3383, 0], ["Si", "8l", 0.2424, 0.4186, 0.3343]], "relaxed_in": "r²SCAN", "starting_structure": "a calculated one from the Alexandria database"}, "values": {"filled_shells": {"Nb 4d": {"electrons_per_atom": 4.8, "centre_eV": -3.26, "lower_mark_eV": -8.1, "upper_mark_eV": -0.7}, "W 5d": {"electrons_per_atom": 5.4, "centre_eV": -3.48, "lower_mark_eV": -7.8, "upper_mark_eV": -0.9}, "Si 3p": {"electrons_per_atom": 2.7, "centre_eV": -5.15, "lower_mark_eV": -10.4, "upper_mark_eV": -2.2}}, "states_at_the_fermi_level_per_eV_per_atom": 0.22, "mean_states_per_eV_per_atom_in_ranges_from_the_fermi_level": {"−1.5 to 0 eV": 0.28, "−0.3 to 0 eV": 0.24, "0 to 0.3 eV": 0.24, "0 to 1.5 eV": 0.23}, "shares_at_the_fermi_level_percent": {"W 5d": 51, "Nb 4d": 25, "Si 3p": 13, "the rest": 11}, "states_at_the_fermi_level_per_eV_per_atom_of_its_element": {"Nb 4d": 0.49, "W 5d": 0.5, "Si 3p": 0.042}}, "ground_state": {"method": "r²SCAN", "program": "our DFT code", "energy_above_hull_meV_per_atom": 45, "magnetic_order": "none"}, "notes_on_the_results": {"notes": ["Within 1.5 eV of the Fermi level the density of states, per eV and atom and averaged over about 0.1 eV, is highest (0.67) at the upper end of that range. Within 1.5 eV of the Fermi level it is lowest (0.024) at +0.70 eV."]}, "run_times": {"this_property": ["Our DFT code, r²SCAN single point with density of states (9 atoms, 486 k-points, 2,560-point k-mesh for the density of states): 29 s on 16 vCPUs (AMD EPYC)."]}}